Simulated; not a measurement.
{"property": "hyperfine couplings of a paramagnetic defect, as ESR and ENDOR would see them", "host": "4H-SiC", "formula": "SiC", "defect": "B on a site of C next to F on a site of C", "symbol": "B_C–F_C", "charge": 1, "spin_S": "1/2", "lies_on": "the quasi-cubic site of C and the quasi-cubic site of C", "method": "Every coupling is calculated by DFT, and not measured, in the plane-wave PAW program VASP 6.6.1 (a patched build), with the tensors as in Szász, Hornos, Marsman and Gali (Phys. Rev. B 88, 075202). Each is under its method's name: the screened hybrid HSE06; DD-PBE0, an unscreened hybrid with a share of 1/ε∞ = 0.151 of exact exchange (with ε∞ from r²SCAN in our DFT code); the meta-GGA r²SCAN; or the GGA PBEsol. With less exact exchange a trapped carrier tends to spread further. The cell has 160 sites, on r²SCAN's lattice from our DFT code, with the Γ point alone, a cutoff of 400 eV and the PAW files B, C, F and Si_GW. The starting structure and the spin came from an earlier search over sites, shapes and spins, in r²SCAN and HSE06 in our DFT code. HSE06 relaxed it at that spin, aiming at forces under 0.05 eV/Å. Each method was then made self-consistent at that one structure and spin, from HSE06's orbitals. To show the one k-point's error, which is probably smaller in the hybrids, PBEsol was also run on a 2×2×2 Monkhorst–Pack mesh. The contact term includes VASP's perturbative term for the core's polarisation at B, C and F, which VASP finds with a GGA's potential in every method. It leaves out the frozen core's polarisation at Si. The calculation is scalar-relativistic, with no spin–orbit coupling, and so has no g shift and no orbital term. It has no vibrations either. Nuclear spins, moments and abundances are from EasySpin's table, after Stone (IAEA INDC(NDS)-0658 and 0650).", "lab_check": "For nuclei other than transition-metal guests' own, the method passed its check against 73 measured couplings of 45 centres: HSE06's median error in a coupling's size was 7%, with 65 within 30%. DD-PBE0's was 7%, r²SCAN's 10% and PBEsol's 19%. HSE06's median error in 16 measured quadrupole couplings' sizes was 8%, and 58 of 71 centres had the point group of their source's model. Signs weren't checked, and many of the measured values were read from abstracts or from others' tables. Another 8 measured centres have no finished calculation.", "known_error": "In tests in HSE06 on a few centres, the largest coupling of the atom with the most spin changed by up to 7% in a cell twice as large (5 centres, in SiC, AlN, Si₃N₄ and HfO₂), by up to 3% with a higher cutoff and finer grids (9 centres), and by under 1% when relaxed further (10). In the first two of those tests, weaker couplings changed by up to 11% and 6%. All of those were at the Γ point. For five more centres in smaller cells of InGaZnO₄, In₂O₃ and ZnO, three of them at a mean-value point, the higher cutoff and finer grids changed none by over 4%. In narrower gaps the spin reaches further, and the errors are larger: for Se⁺ in Si, in PBEsol, 512 sites on a mesh changed the nearest Si's coupling by about 20%, and a weaker one by over a factor of two. Each PAW file was tested on a few small radicals or free ions, against all-electron X2C in PySCF in the same functional, with the coupling's operator by our own code. Each isotope below has VASP's error in a for the worst test with s-like spin, and for the worst with pure p or d spin, whose a comes from polarisation alone, where there was such a test. Those errors are percentages of the all-electron HSE06 value, and a positive one lies on the side away from zero. With p or d spin, much of r²SCAN's and PBEsol's difference from HSE06 in a is this error in the core's treatment, so b and the atoms' spins compare the functionals more fairly. The field gradients weren't tested in that way. Quadrupole couplings of B, Zn, Ga, Ge and In may be somewhat off. Searching 61 defects again, with three times the random moves, found a lower state at 7 of their 183 stable charges (4%).", "definitions": "Couplings are for H = S·A·I, with the state's whole spin S, and include the sign of the isotope's magnetic moment. The isotropic part a is the contact term. The axial part b is half of the dipolar principal value of largest size, so an axial tensor has a + 2b along its axis and a − b across it. At g = 2, 28.0 MHz splits a line by 1 mT. Vzz is the electric field gradient's principal value of largest size, and η is |Vxx − Vyy|/|Vzz|. In the methods other than HSE06, b and Vzz are from the principal values whose axes lie nearest to HSE06's. An atom's spin is the net spin, in electrons, of all the space that is nearer to it than to any other atom, so a vacancy's is shared among its neighbours. The parts by angular momentum are those within its PAW sphere, which misses much of a diffuse orbital and can take in some of a neighbour's. Places are in Å from the defect's middle. They and the axes are in the Cartesian frame of the primitive cell below. A small v is a vacancy.", "notes": ["In the search this charge was never the lowest, at any Fermi level in the gap, so it would be seen only out of equilibrium, as after light or irradiation."], "structure_in_HSE06": {"in_words": "One F lies 0.59 Å from a 4-fold site of C, with 2 Si at 1.84 to 1.86 Å. One B lies on a 4-fold site of C, with 4 Si at 1.87 to 1.96 Å. Those two atoms are 3.07 Å apart.", "atoms_as_element_x_y_z_spin": ["F 0.56 1.42 -0.17 0.12", "B -0.56 -1.42 0.17 0.01", "Si -0.78 2.18 0.83 0.03", "Si 0.91 1.21 -1.98 0.02", "Si 1.04 -0.84 0.95 0.14", "Si -2.14 -0.57 0.84 0.00", "Si -0.56 -1.48 -1.75 0.00", "Si -0.55 -3.27 0.83 0.01", "Si 2.73 2.14 0.93 0.33"]}, "spin_on_all_atoms_by_element": {"HSE06": {"B": 0.01, "C": 0.2, "F": 0.12, "Si": 0.67}, "DD-PBE0": {"B": 0.01, "C": 0.2, "F": 0.11, "Si": 0.67}, "r²SCAN": {"B": 0.01, "C": 0.19, "F": 0.11, "Si": 0.68}, "PBEsol": {"B": 0.02, "C": 0.23, "F": 0.11, "Si": 0.65}, "PBEsol on the mesh": {"B": 0.02, "C": 0.24, "F": 0.1, "Si": 0.64}}, "isotopes": {"¹⁹F": {"I": "1/2", "γ/2π_MHz/T": 40.078, "natural_abundance_percent": 100.0, "tests_on_radicals": {"with s-like spin": {"all_electron_a_in_HSE06_MHz": 999, "VASP's_error_percent": {"HSE06": -1, "r²SCAN": 7, "PBEsol": 0}}, "with pure p spin": {"all_electron_a_in_HSE06_MHz": 153, "VASP's_error_percent": {"HSE06": 32, "r²SCAN": 205, "PBEsol": 59}}, "VASP's_error_in_b_in_HSE06_percent": 1}}, "¹¹B": {"I": "3/2", "γ/2π_MHz/T": 13.663, "Q_barn": 0.04059, "natural_abundance_percent": 80.1, "tests_on_radicals": {"with s-like spin": {"all_electron_a_in_HSE06_MHz": 375, "VASP's_error_percent": {"HSE06": 1, "r²SCAN": 2, "PBEsol": 4}}, "with pure p spin": {"all_electron_a_in_HSE06_MHz": -22.0, "VASP's_error_percent": {"HSE06": 99, "r²SCAN": -81, "PBEsol": 5}}, "VASP's_error_in_b_in_HSE06_percent": 2}}, "²⁹Si": {"I": "1/2", "γ/2π_MHz/T": -8.465, "natural_abundance_percent": 4.6832, "tests_on_radicals": {"with s-like spin": {"all_electron_a_in_HSE06_MHz": -416, "VASP's_error_percent": {"HSE06": 1, "r²SCAN": -5, "PBEsol": 2}}, "with pure p spin": {"all_electron_a_in_HSE06_MHz": -145, "VASP's_error_percent": {"HSE06": 3, "r²SCAN": -15, "PBEsol": 8}}, "VASP's_error_in_b_in_HSE06_percent": -1}}, "¹³C": {"I": "1/2", "γ/2π_MHz/T": 10.708, "natural_abundance_percent": 1.07, "tests_on_radicals": {"with s-like spin": {"all_electron_a_in_HSE06_MHz": 288, "VASP's_error_percent": {"HSE06": 1, "r²SCAN": 9, "PBEsol": 5}}, "with pure p spin": {"all_electron_a_in_HSE06_MHz": 83.2, "VASP's_error_percent": {"HSE06": 5, "r²SCAN": 40, "PBEsol": 19}}, "VASP's_error_in_b_in_HSE06_percent": 3}}}, "about_the_shells": "No symmetry was imposed on the runs. The approximate point group has those of the crystal's operations that keep the nearby atoms within 0.07 Å (0.2 Å in a flexible network, if its bonds match), and the main spins and their couplings within 15%, in HSE06 or on a mesh if one was run. Spins and tensors are averaged over it, since the supercell and its k-point often have less symmetry than the defect. Where they split like nuclei by more than that, the group found is too low. A shell is the nuclei of one element that lie about as far from the defect's middle and whose principal values match within about 5% of the largest, by symmetry or by chance. Its values are their mean, and its place, neighbours and axis are those of one of them. Only the defect's own atoms, those with the most spin and the most strongly coupled are given, and none that lies nearly as close to the defect's image in the next cell. The values are for one frozen structure, whose spin can be gathered on fewer atoms than ESR finds. A real centre that hops or tunnels between like distortions shows their average, and one on another of the host's sites may differ.", "approximate_point_group": "C1", "shells": [{"nucleus": "¹⁹F", "count": 1, "role": "the defect's own", "place_Å": "0.56 1.42 -0.17", "from_the_nearest_atom_with_the_most_spin_Å": 2.54, "neighbours": "2 Si at 1.84 to 1.86 Å", "spin_on_each_atom": {"HSE06": 0.115, "DD-PBE0": 0.113, "r²SCAN": 0.113, "PBEsol": 0.106, "PBEsol on the mesh": 0.104}, "spin_in_its_sphere_in_HSE06": {"s": 0.015, "p": 0.021}, "isotropic_a_MHz": {"HSE06": 1514, "DD-PBE0": 1507, "r²SCAN": 1478, "PBEsol": 1499, "PBEsol on the mesh": 1425}, "core's_part_of_a_in_HSE06_MHz": -7.05, "axial_b_MHz": {"HSE06": 57.9, "DD-PBE0": 55.7, "r²SCAN": 60.4, "PBEsol": 49.0, "PBEsol on the mesh": 51.0}, "principal_values_in_HSE06_MHz": [1629, 1457, 1454], "axis_of_b_in_HSE06": "0.75 -0.10 0.65"}, {"nucleus": "¹¹B", "count": 1, "role": "the defect's own", "place_Å": "-0.56 -1.42 0.17", "from_the_nearest_atom_with_the_most_spin_Å": 4.9, "neighbours": "4 Si at 1.87 to 1.96 Å", "spin_on_each_atom": {"HSE06": 0.013, "DD-PBE0": 0.015, "r²SCAN": 0.013, "PBEsol": 0.021, "PBEsol on the mesh": 0.017}, "spin_in_its_sphere_in_HSE06": {"p": 0.007}, "isotropic_a_MHz": {"HSE06": -1.24, "DD-PBE0": -1.23, "r²SCAN": -0.53, "PBEsol": -1.08, "PBEsol on the mesh": -1.28}, "core's_part_of_a_in_HSE06_MHz": -1.17, "axial_b_MHz": {"HSE06": 1.37, "DD-PBE0": 1.49, "r²SCAN": 1.37, "PBEsol": 1.78, "PBEsol on the mesh": 1.44}, "principal_values_in_HSE06_MHz": [-2.74, -2.47, 1.49], "axis_of_b_in_HSE06": "0.33 0.91 -0.26", "quadrupole_coupling_eQVzz/h_MHz": {"HSE06": 0.57, "DD-PBE0": 0.57, "r²SCAN": 0.57, "PBEsol": 0.57, "PBEsol on the mesh": 0.56}, "η_in_HSE06": 0.77}, {"nucleus": "²⁹Si", "count": 1, "role": "the one with the most spin in HSE06", "place_Å": "2.73 2.14 0.93", "neighbours": "3 C at 1.84 to 1.86 Å", "spin_on_each_atom": {"HSE06": 0.328, "DD-PBE0": 0.314, "r²SCAN": 0.331, "PBEsol": 0.275, "PBEsol on the mesh": 0.28}, "spin_in_its_sphere_in_HSE06": {"s": 0.021, "p": 0.133, "d": 0.003}, "isotropic_a_MHz": {"HSE06": -168, "DD-PBE0": -154, "r²SCAN": -215, "PBEsol": -129, "PBEsol on the mesh": -137}, "axial_b_MHz": {"HSE06": -44.6, "DD-PBE0": -43.1, "r²SCAN": -44.9, "PBEsol": -38.4, "PBEsol on the mesh": -39.1}, "principal_values_in_HSE06_MHz": [-257, -124, -123], "axis_of_b_in_HSE06": "0.81 0.51 0.29"}, {"nucleus": "²⁹Si", "count": 1, "place_Å": "0.99 1.18 3.33", "from_the_nearest_atom_with_the_most_spin_Å": 3.12, "neighbours": "4 C at 1.87 to 1.90 Å", "spin_on_each_atom": {"HSE06": 0.017, "DD-PBE0": 0.017, "r²SCAN": 0.016, "PBEsol": 0.018, "PBEsol on the mesh": 0.018}, "spin_in_its_sphere_in_HSE06": {"s": 0.01, "p": 0.002, "d": 0.001}, "isotropic_a_MHz": {"HSE06": -93.0, "DD-PBE0": -93.1, "r²SCAN": -91.7, "PBEsol": -92.3, "PBEsol on the mesh": -99.3}, "axial_b_MHz": {"HSE06": -1.16, "DD-PBE0": -1.15, "r²SCAN": -1.13, "PBEsol": -1.17, "PBEsol on the mesh": -1.02}, "principal_values_in_HSE06_MHz": [-95.3, -91.9, -91.7], "axis_of_b_in_HSE06": "-0.64 0.01 0.77"}, {"nucleus": "²⁹Si", "count": 1, "place_Å": "1.04 -0.84 0.95", "from_the_nearest_atom_with_the_most_spin_Å": 3.42, "neighbours": "2 C at 1.83 to 1.84 Å and 1 B at 1.87 Å", "spin_on_each_atom": {"HSE06": 0.144, "DD-PBE0": 0.143, "r²SCAN": 0.153, "PBEsol": 0.133, "PBEsol on the mesh": 0.13}, "spin_in_its_sphere_in_HSE06": {"s": 0.005, "p": 0.051, "d": 0.003}, "isotropic_a_MHz": {"HSE06": -34.6, "DD-PBE0": -33.5, "r²SCAN": -64.3, "PBEsol": -32.4, "PBEsol on the mesh": -28.9}, "axial_b_MHz": {"HSE06": -17.3, "DD-PBE0": -17.5, "r²SCAN": -18.9, "PBEsol": -16.8, "PBEsol on the mesh": -16.7}, "principal_values_in_HSE06_MHz": [-69.1, -17.6, -17.1], "axis_of_b_in_HSE06": "0.13 0.96 -0.23"}, {"nucleus": "²⁹Si", "count": 1, "place_Å": "5.63 2.08 0.82", "from_the_nearest_atom_with_the_most_spin_Å": 2.91, "neighbours": "4 C at 1.87 to 1.89 Å", "spin_on_each_atom": {"HSE06": 0.019, "DD-PBE0": 0.019, "r²SCAN": 0.018, "PBEsol": 0.019, "PBEsol on the mesh": 0.018}, "spin_in_its_sphere_in_HSE06": {"s": 0.003, "p": 0.004, "d": 0.004}, "isotropic_a_MHz": {"HSE06": -31.7, "DD-PBE0": -31.3, "r²SCAN": -32.8, "PBEsol": -30.6, "PBEsol on the mesh": -23.8}, "axial_b_MHz": {"HSE06": -1.88, "DD-PBE0": -1.81, "r²SCAN": -1.96, "PBEsol": -1.59, "PBEsol on the mesh": -1.59}, "principal_values_in_HSE06_MHz": [-35.4, -30.3, -29.3], "axis_of_b_in_HSE06": "0.57 0.66 0.49"}, {"nucleus": "²⁹Si", "count": 1, "place_Å": "-0.55 -3.27 0.83", "from_the_nearest_atom_with_the_most_spin_Å": 6.32, "neighbours": "3 C at 1.89 to 1.90 Å and 1 B at 1.96 Å", "spin_on_each_atom": {"HSE06": 0.012, "DD-PBE0": 0.013, "r²SCAN": 0.012, "PBEsol": 0.015, "PBEsol on the mesh": 0.015}, "spin_in_its_sphere_in_HSE06": {"s": 0.003, "p": 0.004, "d": 0.001}, "isotropic_a_MHz": {"PBEsol": -29.2, "PBEsol on the mesh": -22.3}, "axial_b_MHz": {"HSE06": -1.71, "DD-PBE0": -1.81, "r²SCAN": -1.73, "PBEsol": -2.09, "PBEsol on the mesh": -1.85}, "principal_values_in_HSE06_MHz": [-29.2, -24.4, -23.8], "axis_of_b_in_HSE06": "-0.30 0.84 -0.45"}, {"nucleus": "¹³C", "count": 1, "place_Å": "2.54 2.08 2.75", "from_the_nearest_atom_with_the_most_spin_Å": 1.84, "neighbours": "4 Si at 1.84 to 1.89 Å", "spin_on_each_atom": {"HSE06": 0.034, "DD-PBE0": 0.034, "r²SCAN": 0.032, "PBEsol": 0.033, "PBEsol on the mesh": 0.033}, "spin_in_its_sphere_in_HSE06": {"s": 0.001, "p": 0.011}, "isotropic_a_MHz": {"HSE06": 8.13, "DD-PBE0": 7.11, "r²SCAN": 11.9, "PBEsol": 4.64, "PBEsol on the mesh": 4.53}, "core's_part_of_a_in_HSE06_MHz": -2.32, "axial_b_MHz": {"HSE06": 3.24, "DD-PBE0": 3.2, "r²SCAN": 3.34, "PBEsol": 3.03, "PBEsol on the mesh": 2.89}, "principal_values_in_HSE06_MHz": [14.6, 5.14, 4.66], "axis_of_b_in_HSE06": "0.48 0.33 0.81"}], "agreement_between_methods": {"about": "Each is against HSE06. The overlap is 1 − Σ|s − s′|/Σ(|s| + |s′|) over all atoms, and is 1 where their spins are the same. The counts and the mean are over the shells above that have a principal value of 5 MHz or more in HSE06, and the mean is of the changes' sizes, in the principal value whose axis lies nearest to that of HSE06's largest.", "DD-PBE0": {"overlap_of_the_atoms'_spins": 0.98, "shells_with_the_same_sign_of_a": "7 of 7", "same_strongest_shell": true, "mean_change_in_the_largest_principal_value_percent": 3}, "r²SCAN": {"overlap_of_the_atoms'_spins": 0.98, "shells_with_the_same_sign_of_a": "7 of 7", "same_strongest_shell": true, "mean_change_in_the_largest_principal_value_percent": 15}, "PBEsol": {"overlap_of_the_atoms'_spins": 0.92, "shells_with_the_same_sign_of_a": "7 of 7", "same_strongest_shell": true, "mean_change_in_the_largest_principal_value_percent": 10}}, "host_crystal": {"space_group": "P6_3mc", "primitive_cell_Å": ["3.0779 0.0000 0.0000", "-1.5390 2.6655 0.0000", "0.0000 0.0000 10.0772"], "supercell_matrix": [[0, 4, 0], [2, -1, -1], [-5, -2, 0]], "nearest_image_Å": 12.3}, "run_times": ["a rough start in PBEsol or PBEsol+U, an HSE06 relaxation, and the couplings in HSE06 and then in the three other methods, and in PBEsol on a mesh, in VASP (160 atoms): 2,388 s on 16 vCPUs (Intel Xeon)."]}